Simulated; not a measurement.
{"formula": "Cu2Au6Ge", "space_group": "C2/m", "property": "orbital make-up of the electronic states", "method": {"name": "r²SCAN, with Löwdin's projections of the states", "program": "our DFT code", "known_error": "In our tests on 61 crystals, our DFT code and VASP agreed within 0.05 eV on a centre and 1 point on a share nine times in ten, but another choice of orbitals often changes a share by 10 to 60% of itself, and typically moves a centre by 0.1 eV, or by 0.3 for an early metal's d and 0.7 for a metal's p."}, "notes": ["Our DFT code projects the states on free atoms' orbitals, made orthogonal by Löwdin's method, and our own script averages over energy, so counts and shares are approximate.", "A shell's centre is the mean energy of the middle 80% of its filled states, over all its element's atoms, and its marks are the means around their 10% and 90% points. Its count includes its share of the bonds, so a formally empty shell has one too.", "Energies are from the Fermi level, and states are counted down to −12 eV, or −17 for Ge 4s and Ge 4p. A shell may have gaps between its marks, so its centre is a mean and needn't be a level. Weight in a distant band can pull a mark far out, and the centre too.", "Densities of states are of both spins, and are converged to about 5%, except beside narrow peaks and in dips. Those at the Fermi level are averaged over about 0.1 eV, so beside a steep edge they take in its tail.", "These states are calculated without spin–orbit coupling, which would split Au 5d."], "caution": "Some of these results are doubtful; see the notes after them.", "values": {"filled_shells": {"Cu 3d": {"electrons_per_atom": 9.8, "centre_eV": -2.48, "lower_mark_eV": -4.3, "upper_mark_eV": -1.8}, "Au 5d": {"electrons_per_atom": 9.7, "centre_eV": -4.7, "lower_mark_eV": -6.5, "upper_mark_eV": -2.6}, "Ge 4s": {"electrons_per_atom": 1.7, "centre_eV": -8.63, "lower_mark_eV": -11.2, "upper_mark_eV": -1.3}, "Ge 4p": {"electrons_per_atom": 3.0, "centre_eV": -4.51, "lower_mark_eV": -7.6, "upper_mark_eV": -0.6}}, "states_at_the_fermi_level_per_eV_per_atom": 0.29, "mean_states_per_eV_per_atom_in_ranges_from_the_fermi_level": {"−1.5 to 0 eV": 0.35, "−0.3 to 0 eV": 0.29, "0 to 0.3 eV": 0.28, "0 to 1.5 eV": 0.27}, "shares_at_the_fermi_level_percent": {"Au 5d": 21, "Ge 4p": 20, "Cu 3d": 8, "Ge 4s": 4, "the rest": 47}, "states_at_the_fermi_level_per_eV_per_atom_of_its_element": {"Cu 3d": 0.1, "Au 5d": 0.092, "Ge 4s": 0.092, "Ge 4p": 0.52}}, "structure": {"cell": {"a": 11.576, "b": 4.007, "c": 6.554, "beta": 106.09}, "sites": [["Cu", "4i", 0.4375, 0, 0.6335], ["Au", "4i", 0.1009, 0, 0.6754], ["Au", "4i", 0.2153, 0, 0.337], ["Au", "4i", 0.3442, 0, 0.9911], ["Ge", "2a", 0, 0, 0]], "relaxed_in": "r²SCAN", "starting_structure": "a calculated one from the Alexandria database"}, "ground_state": {"method": "r²SCAN", "program": "our DFT code", "energy_above_hull_meV_per_atom": 66, "magnetic_order": "none"}, "notes_on_the_results": {"notes": ["Within 1.5 eV of the Fermi level the density of states, per eV and atom and averaged over about 0.1 eV, is highest (0.48) at −1.45 eV. Within 1.5 eV of the Fermi level it is lowest (0.24) at the upper end of that range.", "The rest of the states lies in shells that aren't named, such as most elements' outer s, or in no orbital, as between the atoms. At the Fermi level it is so large that the named shells are a poor description. Most metals' empty p shells aren't projected on, so their neighbours' counts and shares take in part of that weight."]}, "run_times": {"this_property": ["Our DFT code, r²SCAN single point with density of states (9 atoms, 600 k-points, 3,179-point k-mesh for the density of states): 54 s on 16 vCPUs (AMD EPYC)."]}}